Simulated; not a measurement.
{"material": "amorphous SiO₂/largely crystalline HfO₂ with an oxide layer of 50% Ga and 50% Lu", "family": "dipole layers between amorphous silica and largely crystalline hafnia", "design": {"dopant": "Ga", "codopant": "Lu", "share": 50}, "added_cations_1e14_per_cm2": {"Ga": 3.63, "Lu": 3.63}, "method": "Learned potentials made this structure. NEP89 quenched the two films, and PET-MAD relaxed them, and then, with every mass set to 25 u, melted the middle of the stack at 5000 K, held it at 3200 K for 4.5 ps, cooled it to 1400 K in 9 ps and then to 100 K, and relaxed it. r²SCAN at 500 eV (PAW, Γ point, dipole correction) then relaxed it for up to 12 steps, towards 0.12 eV/Å. Atoms tagged 0 stayed where the potentials put them, and those tagged 2 moved as one body. The undoped stacks' and crystalline oxides' values were calculated beforehand in the DFT code, with the same PAW files. A threshold shift is the vacuum step of a blank, which is the same stack with a layer of HfO₂, less this stack's.", "check_against_measurements": "This method missed its check: for six elements, differences between mean shifts were 0.32 V off, where 0.25 was allowed and predicting no change gives 0.44. That supports a large change's direction, and not its size. The other quantities are unchecked. No measured shift was compared for Ga. No measured shift was compared for Lu.", "limits": "There is no silicon channel, gate metal or fixed charge, and the layer was put at the interface by hand. The potentials have no explicit long-range electrostatics. PET-MAD's energies favour large dipoles more than r²SCAN's do, so it probably exaggerates differences between layers. The slab's free faces can set its gap. The melt's height is fixed by an assumed volume for each oxide, which the added thickness mostly repeats.", "note": "This is one small glass. Its step scatters from glass to glass by 0.6 to 1.2 V, depending on the layer, so only the mean of many is a prediction. A state's shares are as the DFT code divides it among the atoms, and another division would give other shares.", "zero_of_the_shifts": "The blank only adds HfO₂ to HfO₂, which should shift nothing, yet its vacuum step lies 0.26 ± 0.05 V from that of the stack with no layer, for an unknown cause. So the zero of these shifts is unsure by about that much, and those from the blank were mostly more negative than the measured ones.", "threshold_shift_of_all_cells_V": {"mean": 0.022, "standard_error": 0.071, "cells": 127, "mean_from_the_stack_with_no_layer": 0.288}, "r2SCAN": {"vacuum_step_hafnia_less_silica_eV": -1.083, "slab_gap_eV": 4.171, "highest_filled_state_shares": {"Si": 0.0, "O": 0.95, "Hf": 0.05, "Lu": 0.0, "Ga": 0.0}, "lowest_empty_state_shares": {"Si": 0.03, "O": 0.57, "Hf": 0.15, "Lu": 0.03, "Ga": 0.23}, "threshold_shift_V": -0.543, "largest_force_left_eV_per_angstrom": 0.111, "dopants": {"Ga": {"effective_coordination_number": 3.91, "oxygen_bond_angstrom": 1.868, "share_of_its_oxygens_on_Si": 0.21, "share_of_its_oxygens_on_Hf": 0.79}, "Lu": {"effective_coordination_number": 4.72, "oxygen_bond_angstrom": 2.177, "share_of_its_oxygens_on_Si": 0.47, "share_of_its_oxygens_on_Hf": 0.53}}, "Si_O_Si_bridges": 42, "oxygens_on_one_Si": 12, "O_O_bonds": 0}, "structure_from_the_learned_potentials": {"cell_angstrom": [10.5, 10.5, 29.0], "elements": "Si Si O O Si O O Si O Si Si Si O O O O Si Si O O O O Si O O O O O Si O Si O O O O O Si O Si O Si O O O O O O O O O Si O Si Si Si Si O Si O O O O O Si Si O O O O O O Si O O O O O O Hf O O O O O Hf O O Hf O Hf O O Hf O O O Hf Hf O Hf Hf O O Hf O O O O Hf Hf O Hf Hf Hf O O O O Hf O O O O O O O Hf O Hf Hf O O Hf O O O O Hf Hf Hf O Hf O O Lu O O Ga O Lu O Lu Lu Ga O O O Ga O Ga O O O O", "tags": "10011110111001011101001010100101101010011100011111101000111000010011101011221221211222222111112112122221121222212121111222111111212221212121112211111111111111111111", "positions_angstrom": [[6.365, 3.203, 12.129], [10.06, 7.42, 6.368], [2.42, 7.739, 7.506], [3.808, 7.681, 9.672], [1.552, 0.193, 14.845], [0.73, 3.62, 9.477], [6.06, 6.061, 9.838], [6.4, 3.985, 6.914], [5.581, 10.415, 10.754], [2.29, 1.341, 12.083], [9.228, 0.893, 11.685], [7.18, 6.887, 6.062], [9.618, 8.591, 7.42], [5.294, 9.563, 13.243], [2.889, 2.609, 8.43], [0.602, 9.286, 9.676], [0.58, 3.302, 11.038], [7.102, 4.792, 9.659], [6.654, 5.325, 5.972], [10.354, 4.541, 11.861], [2.307, 5.9, 5.711], [6.117, 7.909, 5.331], [4.494, 6.284, 10.34], [0.992, 3.598, 6.904], [4.004, 4.726, 9.996], [8.722, 7.001, 5.502], [10.115, 7.244, 10.97], [6.251, 1.048, 8.478], [8.091, 9.01, 7.784], [4.991, 3.845, 12.545], [3.432, 8.661, 8.356], [2.063, 0.654, 10.645], [1.399, 0.73, 13.29], [0.709, 1.144, 8.352], [6.637, 3.484, 10.522], [4.889, 4.062, 7.484], [9.414, 5.892, 11.458], [2.571, 5.163, 8.185], [4.986, 8.916, 5.956], [1.55, 8.572, 12.092], [1.502, 0.053, 9.263], [1.124, 7.473, 16.393], [0.806, 8.001, 5.464], [0.138, 6.085, 7.129], [6.625, 2.439, 6.333], [9.465, 4.149, 18.262], [7.924, 1.002, 10.738], [8.806, 6.215, 12.928], [10.214, 1.948, 10.987], [8.484, 5.37, 10.278], [7.972, 6.499, 14.295], [2.778, 10.134, 8.349], [0.267, 8.727, 11.182], [1.266, 2.675, 8.239], [3.678, 4.028, 8.55], [6.469, 0.862, 6.853], [4.256, 6.588, 11.93], [5.29, 0.391, 12.295], [9.208, 1.558, 13.192], [7.447, 4.266, 8.113], [7.717, 10.283, 6.797], [4.834, 8.659, 7.562], [3.55, 8.438, 5.269], [6.846, 0.254, 9.786], [1.484, 5.181, 6.959], [7.299, 7.582, 7.547], [1.923, 2.922, 11.876], [7.683, 9.451, 9.281], [9.697, 9.843, 11.785], [5.354, 0.035, 5.928], [8.488, 5.218, 15.231], [2.321, 7.546, 5.891], [8.4, 6.5, 17.741], [2.048, 1.37, 15.781], [3.572, 4.389, 23.68], [6.018, 7.883, 23.727], [3.528, 4.185, 15.321], [6.337, 6.131, 21.915], [7.454, 0.883, 22.195], [4.66, 7.445, 19.374], [3.616, 6.128, 21.719], [3.29, 6.068, 17.56], [2.3, 8.088, 20.164], [8.871, 9.631, 21.718], [7.455, 4.382, 22.201], [8.825, 7.883, 23.676], [3.571, 0.884, 23.67], [2.206, 7.88, 22.197], [6.013, 0.879, 23.72], [3.13, 2.544, 19.468], [7.566, 0.954, 20.016], [2.583, 9.443, 14.876], [8.566, 9.676, 19.399], [7.916, 9.161, 17.581], [8.819, 0.885, 23.672], [4.38, 0.904, 19.731], [4.43, 4.364, 17.128], [10.119, 6.131, 23.304], [10.313, 8.895, 18.747], [2.206, 4.382, 22.201], [4.871, 9.629, 23.299], [6.336, 2.633, 21.913], [1.091, 9.632, 21.917], [9.304, 3.664, 14.034], [2.609, 3.253, 17.62], [6.016, 4.378, 23.731], [4.926, 3.102, 18.674], [8.865, 2.636, 21.719], [4.868, 6.13, 23.307], [2.203, 0.883, 22.2], [3.616, 2.639, 21.72], [2.573, 6.251, 19.443], [7.457, 7.881, 22.201], [5.962, 1.205, 18.595], [1.087, 6.13, 21.91], [9.948, 0.898, 19.002], [5.538, 0.937, 16.711], [7.844, 7.772, 19.974], [8.873, 2.613, 19.468], [8.823, 4.389, 23.677], [3.619, 9.629, 21.714], [1.086, 2.632, 21.91], [1.962, 0.89, 20.003], [6.083, 5.554, 17.675], [7.379, 0.277, 14.971], [5.23, 8.193, 16.655], [2.957, 7.937, 16.356], [5.908, 9.606, 18.997], [10.118, 9.63, 23.306], [7.752, 4.509, 17.098], [0.768, 7.879, 23.727], [0.762, 0.883, 23.728], [4.868, 2.632, 23.306], [2.666, 9.5, 17.991], [0.766, 4.379, 23.727], [8.575, 2.504, 15.534], [3.575, 7.882, 23.669], [3.937, 9.348, 19.629], [10.117, 2.632, 23.304], [9.193, 5.953, 19.561], [0.572, 3.675, 14.826], [6.343, 7.648, 18.259], [6.342, 9.63, 21.907], [8.865, 6.133, 21.718], [6.37, 8.902, 15.056], [3.547, 7.083, 14.613], [0.011, 10.218, 15.356], [2.019, 3.182, 15.803], [0.588, 6.159, 19.244], [3.376, 8.354, 12.984], [7.919, 4.404, 20.142], [4.62, 5.372, 13.819], [9.709, 8.082, 16.745], [6.684, 1.912, 15.703], [6.132, 3.686, 15.926], [7.472, 2.584, 18.01], [6.28, 1.616, 12.642], [1.067, 10.234, 18.875], [2.484, 4.345, 20.121], [9.107, 0.741, 14.861], [3.799, 0.987, 12.461], [6.38, 6.623, 14.184], [7.639, 3.794, 12.917], [8.381, 7.909, 14.98]]}, "structure_after_r2SCAN": {"cell_angstrom": [10.5, 10.5, 29.0], "elements": "Si Si O O Si O O Si O Si Si Si O O O O Si Si O O O O Si O O O O O Si O Si O O O O O Si O Si O Si O O O O O O O O O Si O Si Si Si Si O Si O O O O O Si Si O O O O O O Si O O O O O O Hf O O O O O Hf O O Hf O Hf O O Hf O O O Hf Hf O Hf Hf O O Hf O O O O Hf Hf O Hf Hf Hf O O O O Hf O O O O O O O Hf O Hf Hf O O Hf O O O O Hf Hf Hf O Hf O O Lu O O Ga O Lu O Lu Lu Ga O O O Ga O Ga O O O O", "tags": "10011110111001011101001010100101101010011100011111101000111000010011101011221221211222222111112112122221121222212121111222111111212221212121112211111111111111111111", "positions_angstrom": [[6.278, 3.219, 12.076], [10.06, 7.42, 6.368], [2.42, 7.739, 7.506], [3.804, 7.686, 9.663], [1.476, 0.227, 14.77], [0.735, 3.634, 9.458], [6.058, 6.073, 9.796], [6.4, 3.985, 6.914], [5.59, 10.391, 10.751], [2.28, 1.349, 12.05], [9.222, 0.932, 11.673], [7.18, 6.887, 6.062], [9.618, 8.591, 7.42], [5.329, 9.587, 13.261], [2.889, 2.609, 8.43], [0.584, 9.292, 9.65], [0.596, 3.318, 11.02], [7.084, 4.794, 9.645], [6.654, 5.325, 5.972], [10.379, 4.581, 11.804], [2.307, 5.9, 5.711], [6.117, 7.909, 5.331], [4.501, 6.29, 10.314], [0.992, 3.598, 6.904], [4.002, 4.734, 9.986], [8.722, 7.001, 5.502], [10.061, 7.284, 10.954], [6.251, 1.048, 8.478], [8.091, 9.01, 7.784], [4.885, 3.821, 12.49], [3.432, 8.661, 8.356], [2.061, 0.668, 10.613], [1.331, 0.773, 13.221], [0.709, 1.144, 8.352], [6.568, 3.485, 10.47], [4.889, 4.062, 7.484], [9.415, 5.903, 11.418], [2.571, 5.163, 8.185], [4.986, 8.916, 5.956], [1.547, 8.579, 12.036], [1.496, 0.05, 9.251], [0.971, 7.469, 16.222], [0.806, 8.001, 5.464], [0.138, 6.085, 7.129], [6.625, 2.439, 6.333], [9.26, 4.198, 18.175], [7.927, 1.026, 10.709], [8.804, 6.158, 12.905], [10.215, 1.978, 10.972], [8.467, 5.358, 10.266], [7.923, 6.57, 14.218], [2.778, 10.134, 8.349], [0.245, 8.754, 11.16], [1.266, 2.675, 8.239], [3.678, 4.028, 8.55], [6.469, 0.862, 6.853], [4.289, 6.6, 11.896], [5.287, 0.388, 12.287], [9.145, 1.63, 13.154], [7.447, 4.266, 8.113], [7.717, 10.283, 6.797], [4.834, 8.659, 7.562], [3.55, 8.438, 5.269], [6.85, 0.251, 9.784], [1.484, 5.181, 6.959], [7.299, 7.582, 7.547], [1.953, 2.937, 11.83], [7.689, 9.45, 9.28], [9.697, 9.881, 11.771], [5.354, 0.035, 5.928], [8.4, 5.312, 15.191], [2.321, 7.546, 5.891], [8.174, 6.546, 17.618], [1.996, 1.405, 15.695], [3.236, 4.461, 23.499], [5.682, 7.956, 23.546], [3.415, 4.197, 15.198], [6.001, 6.204, 21.734], [7.118, 0.956, 22.014], [4.388, 7.518, 19.252], [3.28, 6.201, 21.538], [3.096, 6.115, 17.431], [2.009, 8.155, 19.985], [8.535, 9.703, 21.537], [7.119, 4.455, 22.02], [8.489, 7.956, 23.495], [3.235, 0.957, 23.489], [1.87, 7.953, 22.016], [5.676, 0.951, 23.539], [2.869, 2.618, 19.322], [7.276, 1.021, 19.836], [2.5, 9.47, 14.765], [8.25, 9.74, 19.2], [7.638, 9.168, 17.357], [8.483, 0.958, 23.491], [4.087, 0.956, 19.547], [4.234, 4.421, 17.017], [9.783, 6.204, 23.123], [10.027, 8.987, 18.61], [1.87, 4.455, 22.02], [4.535, 9.702, 23.118], [6.0, 2.706, 21.732], [0.755, 9.704, 21.736], [9.209, 3.79, 13.946], [2.386, 3.345, 17.49], [5.68, 4.451, 23.55], [4.69, 3.164, 18.56], [8.529, 2.709, 21.538], [4.532, 6.202, 23.126], [1.866, 0.956, 22.018], [3.28, 2.712, 21.54], [2.288, 6.312, 19.273], [7.121, 7.953, 22.02], [5.68, 1.261, 18.426], [0.751, 6.203, 21.729], [9.652, 0.961, 18.8], [5.336, 1.028, 16.522], [7.553, 7.842, 19.804], [8.608, 2.663, 19.317], [8.487, 4.461, 23.496], [3.283, 9.701, 21.534], [0.75, 2.704, 21.729], [1.657, 0.987, 19.818], [5.864, 5.604, 17.562], [7.348, 0.403, 14.968], [5.018, 8.206, 16.514], [2.812, 7.938, 16.182], [5.653, 9.676, 18.821], [9.782, 9.703, 23.125], [7.558, 4.58, 16.985], [0.432, 7.952, 23.546], [0.426, 0.956, 23.547], [4.532, 2.704, 23.125], [2.391, 9.57, 17.834], [0.43, 4.452, 23.546], [8.482, 2.649, 15.466], [3.239, 7.955, 23.488], [3.648, 9.42, 19.465], [9.781, 2.704, 23.123], [8.934, 6.007, 19.429], [0.49, 3.715, 14.668], [6.061, 7.666, 18.146], [6.006, 9.702, 21.726], [8.529, 6.206, 21.537], [6.389, 9.026, 15.127], [3.396, 7.038, 14.492], [-0.059, 10.293, 15.306], [1.902, 3.213, 15.662], [0.308, 6.28, 19.021], [3.392, 8.381, 12.91], [7.606, 4.469, 19.944], [4.614, 5.372, 13.78], [9.582, 8.055, 16.671], [6.592, 2.015, 15.643], [5.984, 3.796, 15.767], [7.234, 2.622, 17.821], [6.244, 1.64, 12.594], [0.787, 10.329, 18.675], [2.157, 4.418, 19.949], [9.069, 0.883, 14.85], [3.768, 0.917, 12.444], [6.336, 6.696, 14.116], [7.528, 3.861, 12.852], [8.364, 7.992, 14.842]]}, "run_times": ["melt and quench of 2 cells with the learned potential PET-MAD, 64 runs (164 atoms): 2,019 to 6,539 s each on 4 vCPUs (AMD EPYC, Intel Xeon).", "r²SCAN relaxation, 128 runs (164 atoms): 152 to 1,283 s each on 16 vCPUs (AMD EPYC, Intel Xeon).", "HSE06 single point, 3 runs (164 atoms): 629 to 732 s each on 16 vCPUs (AMD EPYC)."]}